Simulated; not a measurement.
{"material": "amorphous Ta₅₄Si₃₄Ti₁₂ oxide", "family": "optical oxide films and glasses", "design": {"base": "Ta", "second": "Si", "second_percent": 34, "third": "Ti", "third_percent": 12, "fourth": null, "fourth_percent": 0}, "nominal_atomic_percent": {"O": 69.42, "Si": 10.4, "Ta": 16.51, "Ti": 3.67}, "method": "One cell of this glass, which learned potentials quenched from the melt and DFT then relaxed. One cell's values scatter about the glass's. Springs kept the hot anions from pairing. So fast a quench leaves more disorder than a real glass has, and the composition may really crystallise or unmix. VASP then calculated the cells in r²SCAN+rVV10 at one k-point, without spin. A cell counts as relaxed if no force is over 0.15 eV/Å. A learned potential proposes how the ions follow a strain or a field, and directions in which it slides are pinned. That can leave one cell's modulus a fifth too high. The moduli are Voigt's averages, an upper bound. Neighbours are counted within 1.32 times the cation's usual distance to its three nearest anions, and their means are over the cations. The mean bond length averages each kind of bond's median. The formation energy is from the elements' crystals and molecules, whose runs had their own cutoff and k-meshes, with no correction. The electrons' responses are plain r²SCAN's. The spectrum is of independent electrons on a finer mesh, with the empty bands raised by HSE06's shift. Tauc's line is fitted where α is 30,000 to 200,000 per cm, and no gap is given where it ends well below the cells' lowest transitions. The index is at 633 nm, from ε∞ in a finite field, with that spectrum's dispersion.", "check_against_measurements": {"summary": "Against measurements on dense films and bulk glasses of oxides and oxynitrides, this method's mean error, and its root-mean-square error in a change, were: density 1% low and 5% (45 cases); Young's modulus 18% low and 21% (29 cases); index 1% high and 3% (34 cases); dielectric constant κ 3% low and 37% (76 cases); Tauc gap 13% low and 23% (31 cases, and 1 with no value). Over amorphous materials of all sorts, they were 1% high and 2% for 50 bond lengths, and 1% high and 13% for 53 coordination numbers. No formation energy or thermal conductivity was compared.", "properties": {"density": {"bar": "met", "least_change_taken_as_resolved": "12%"}, "Young's modulus": {"bar": "missed, with an error in a change of 21% (23% among films), against a bar of 11% and 64% for predicting no change", "least_change_taken_as_resolved": "26%"}, "refractive index": {"bar": "missed, with an error in a change of 4.1% among films, against a bar of 3.5% and 19% for predicting no change", "least_change_taken_as_resolved": "7%"}, "dielectric constant κ": {"bar": "missed, with an error in a change of 37% (45% among films), against a bar of 15% and 90% for predicting no change", "least_change_taken_as_resolved": "57%"}, "Tauc gap": {"bar": "missed, with an error in a change of 23%, against a bar of 9% and 39% for predicting no change", "least_change_taken_as_resolved": "26%"}, "mean bond length": {"bar": "missed, with an error in a change of 2.7% among films, against a bar of 2% and 22% for predicting no change", "least_change_taken_as_resolved": "4%"}, "mean coordination number": {"bar": "missed, with an error in a change of 13% (15% among films), against a bar of 10% and 69% for predicting no change", "least_change_taken_as_resolved": "17%"}}}, "atoms_in_the_cell": {"O": 68, "Si": 10, "Ta": 16, "Ti": 4}, "density_g_per_cm3": 5.702, "youngs_modulus_gpa": 118.175, "mean_coordination": 5.133, "mean_bond_length_angstrom": 1.859, "formation_energy_ev_per_atom": -3.05, "static_dielectric_constant": 12.362, "refractive_index": 1.974, "tauc_gap_ev": 4.6, "bulk_modulus_gpa": 82.481, "shear_modulus_gpa": 46.85, "electronic_dielectric_constant": 3.754, "hse06_gap_between_levels_at_gamma_ev": 4.701, "failures": [], "structure_from_the_learned_potential": {"cubic_cell_side_angstrom": 10.99, "positions_angstrom": {"O": [[2.588, 2.515, 2.736], [0.874, 2.24, 5.087], [7.122, 3.743, 4.651], [4.762, 6.873, 5.132], [6.437, 4.915, 8.094], [10.375, 9.338, 4.912], [10.793, 2.157, 7.597], [1.296, 5.572, 8.509], [8.003, 2.86, 1.898], [9.521, 10.971, 8.657], [6.216, 10.022, 6.707], [0.274, 10.539, 10.473], [3.764, 5.211, 9.113], [7.347, 6.258, 3.101], [8.424, 6.005, 6.67], [6.734, 10.709, 8.932], [10.755, 7.192, 1.555], [5.956, 9.539, 1.734], [4.549, 4.345, 6.298], [5.006, 6.837, 1.299], [9.707, 6.885, 4.207], [8.82, 8.955, 2.705], [8.865, 8.817, 7.277], [2.689, 6.319, 2.63], [4.166, 4.662, 3.977], [9.905, 2.242, 10.52], [6.823, 8.332, 9.729], [2.137, 6.616, 0.085], [1.401, 0.901, 1.371], [1.39, 8.356, 3.511], [8.886, 3.93, 8.284], [2.001, 9.254, 0.948], [4.633, 8.996, 10.391], [0.403, 4.528, 0.015], [3.933, 0.374, 1.926], [9.318, 5.047, 2.244], [5.774, 4.621, 10.525], [2.472, 5.94, 6.013], [4.928, 9.613, 4.374], [0.6, 9.141, 8.331], [7.908, 1.473, 7.556], [10.846, 2.899, 2.326], [1.802, 9.345, 6.0], [4.797, 2.847, 8.784], [10.122, 0.644, 3.195], [5.085, 2.2, 0.627], [5.508, 7.839, 7.488], [8.527, 10.965, 5.647], [5.768, 1.972, 6.567], [0.085, 6.954, 6.619], [3.351, 9.142, 8.053], [2.837, 0.469, 10.476], [5.035, 1.657, 3.948], [7.908, 7.385, 0.67], [8.331, 4.338, 10.95], [7.247, 2.189, 9.838], [4.519, 0.426, 8.422], [5.967, 4.296, 2.095], [1.914, 0.314, 7.909], [3.307, 4.248, 0.891], [8.501, 6.367, 9.192], [7.53, 8.165, 5.129], [9.553, 8.638, 9.98], [0.416, 4.383, 6.385], [2.432, 2.836, 10.161], [1.466, 10.884, 3.947], [7.229, 0.215, 3.266], [2.322, 2.763, 7.334]], "Si": [[3.909, 5.533, 5.396], [5.177, 4.454, 9.029], [0.865, 2.847, 6.578], [8.27, 7.674, 10.08], [8.025, 5.294, 8.087], [1.118, 5.741, 6.896], [10.458, 9.79, 9.299], [0.997, 9.483, 4.604], [1.926, 9.703, 7.566], [1.62, 10.687, 0.314]], "Ta": [[4.228, 5.336, 2.084], [5.465, 3.028, 5.152], [5.803, 8.407, 5.662], [0.927, 1.621, 3.277], [6.796, 3.252, 0.4], [9.292, 2.133, 8.73], [9.941, 3.698, 0.857], [5.357, 10.87, 3.055], [5.211, 9.377, 8.625], [3.031, 1.625, 8.721], [8.899, 10.481, 3.855], [9.378, 7.491, 5.971], [2.109, 5.03, 10.141], [1.546, 7.598, 1.768], [3.249, 1.991, 1.02], [8.958, 7.069, 2.46]], "Ti": [[7.612, 4.438, 3.006], [6.199, 1.45, 8.396], [5.893, 8.256, 0.518], [8.035, 10.461, 7.294]]}}, "structure_relaxed_by_dft": {"cubic_cell_side_angstrom": 10.907, "positions_angstrom": {"O": [[2.587, 2.533, 2.711], [0.866, 2.172, 5.059], [7.098, 3.665, 4.685], [4.787, 6.821, 4.989], [6.434, 4.889, 8.052], [10.294, 9.267, 4.889], [10.77, 2.17, 7.574], [1.246, 5.522, 8.434], [7.959, 2.815, 1.893], [9.457, 0.008, 8.564], [6.15, 9.986, 6.644], [0.265, 10.461, 10.407], [3.751, 5.206, 9.021], [7.248, 6.187, 3.097], [8.351, 5.995, 6.563], [6.716, 10.607, 8.881], [10.649, 7.092, 1.486], [5.894, 9.421, 1.756], [4.591, 4.382, 6.336], [4.9, 6.768, 1.372], [9.643, 6.83, 4.144], [8.788, 8.9, 2.604], [8.782, 8.758, 7.256], [2.566, 6.135, 2.648], [4.106, 4.565, 4.024], [9.844, 2.209, 10.468], [6.706, 8.205, 9.623], [2.162, 6.58, 0.082], [1.379, 0.923, 1.348], [1.364, 8.223, 3.513], [8.873, 3.915, 8.196], [1.984, 9.178, 0.988], [4.564, 8.946, 10.351], [0.426, 4.501, 0.054], [3.864, 0.351, 1.883], [9.242, 4.998, 2.271], [5.739, 4.613, 10.474], [2.5, 5.978, 6.008], [4.79, 9.572, 4.353], [0.577, 9.043, 8.284], [7.835, 1.493, 7.475], [10.762, 2.914, 2.379], [1.816, 9.238, 5.959], [4.764, 2.828, 8.754], [10.06, 0.612, 3.123], [5.065, 2.14, 0.599], [5.481, 7.771, 7.359], [8.483, 0.039, 5.579], [5.644, 1.935, 6.54], [0.103, 6.952, 6.542], [3.319, 9.019, 8.038], [2.813, 0.47, 10.38], [4.962, 1.649, 3.919], [7.79, 7.286, 0.658], [8.276, 4.345, 10.898], [7.236, 2.185, 9.752], [4.491, 0.385, 8.386], [5.896, 4.192, 2.134], [1.898, 0.298, 7.821], [3.3, 4.191, 0.843], [8.505, 6.331, 9.101], [7.524, 8.254, 4.992], [9.405, 8.633, 9.951], [0.456, 4.376, 6.253], [2.376, 2.829, 10.046], [1.488, 10.769, 3.891], [7.155, 0.237, 3.204], [2.372, 2.761, 7.215]], "Si": [[3.919, 5.523, 5.403], [5.159, 4.442, 8.961], [0.888, 2.844, 6.515], [8.175, 7.606, 9.996], [8.012, 5.271, 7.991], [1.117, 5.731, 6.826], [10.356, 9.719, 9.238], [1.006, 9.386, 4.572], [1.911, 9.594, 7.526], [1.617, 10.597, 0.321]], "Ta": [[4.162, 5.242, 2.128], [5.398, 3.026, 5.13], [5.769, 8.389, 5.554], [0.936, 1.6, 3.247], [6.745, 3.22, 0.415], [9.235, 2.113, 8.67], [9.87, 3.659, 0.872], [5.272, 10.811, 3.028], [5.189, 9.274, 8.57], [3.013, 1.61, 8.625], [8.814, 10.397, 3.792], [9.323, 7.496, 5.89], [2.1, 4.993, 10.045], [1.518, 7.491, 1.76], [3.212, 2.002, 0.978], [8.871, 7.002, 2.416]], "Ti": [[7.559, 4.383, 3.041], [6.146, 1.433, 8.343], [5.792, 8.162, 0.541], [7.971, 10.407, 7.205]]}}, "run_times": ["melt and quench on the learned potential PET-MAD-S 1.6 (with VASP's single points, to correct its pressure), 6 runs (98 to 102 atoms): 6,349 to 8,073 s each on 4 vCPUs (AMD EPYC).", "r²SCAN+rVV10 relaxation in VASP, 6 runs (98 to 102 atoms): 598 to 1,772 s each on 16 vCPUs (AMD EPYC, Intel Xeon).", "r²SCAN response to a field in VASP, 4 runs (98 atoms): 1,966 to 2,519 s each on 16 vCPUs (AMD EPYC).", "r²SCAN+rVV10 force constants in VASP, 4 runs (98 atoms): 497 to 1,247 s each on 16 vCPUs (AMD EPYC, Intel Xeon).", "r²SCAN+rVV10 elastic constants in VASP, 6 runs (98 to 102 atoms): 774 to 2,236 s each on 16 vCPUs (AMD EPYC, Intel Xeon).", "HSE06 levels in VASP, 4 runs (98 atoms): 189 to 272 s each on 16 vCPUs (AMD EPYC, Intel Xeon).", "r²SCAN optical spectrum in VASP, 4 runs (98 atoms): 435 to 930 s each on 16 vCPUs (AMD EPYC, Intel Xeon).", "r²SCAN response to a field in VASP (again, by damped steps, as the Born charges had missed their sum rule), 2 runs (98 atoms): 3,152 to 3,629 s each on 16 vCPUs (AMD EPYC)."]}